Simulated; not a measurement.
{"formula": "Zn3O(SO4)2", "space_group": "P2_1/m", "property": "Seebeck coefficient against doping and temperature", "of": {"carriers": "electrons"}, "method": {"name": "Boltzmann equation at a constant relaxation time, on HSE06's bands with spin–orbit coupling, as our own script fitted them to its levels and r²SCAN's", "program": "The DFT code and BoltzTraP2 26.3.1", "known_error": "In our only tests with gaps over 1 eV in r²SCAN, on three oxides and TiCoSb, whose gaps reach 2.2 eV, it fell short of all 14 measured coefficients, typically by a third."}, "notes": ["BoltzTraP2 interpolated the bands from 142 k-points that symmetry leaves distinct, and misses further points near the edges by about 1 meV.", "Each mass is that of one parabolic band with as many electrons and the same conductivity or Seebeck coefficient.", "The values without an axis are for grains of all orientations side by side. In so low a symmetry the axes are the conductivity's principal ones, which are found anew at each doping and temperature.", "While one sign of carrier conducts, the coefficient depends on how the relaxation time changes with energy, and not on its length. The second set of values has scattering in proportion to the density of states, which in doped crystals missed measurements by more, nearly always falling short, and sometimes had the wrong sign.", "The highest power factor is sought among the dopings of 10¹⁷ to 10²¹ per cm³ that give the coefficient the carriers' own sign, and leave the Fermi level within 0.5 eV of the gap.", "Doping only moves the Fermi level in the static crystal's bands, which is crude at 10²¹ per cm³. Phonon drag and polarons are left out, and whether the crystal can be so doped or so heated isn't calculated.", "The remaining notes are on the crystal's structure and ground state.", "The gap in r²SCAN is typically 20 to 30% too narrow, by our tests."], "caution": "Some of these results are doubtful; see the notes after them.", "values": {"net_doping_per_cm3": [1e+18, 1e+19, 1e+20, 1e+21], "seebeck_coefficient_microvolt_per_K": {"300 K": [-393, -203, -63, null], "600 K": [-483, -288, -116, null], "900 K": [-536, -340, -157, null]}, "seebeck_coefficient_with_scattering_by_density_of_states_microvolt_per_K": {"300 K": [-344, -161, -41, null], "600 K": [-435, -242, -81, null], "900 K": [-487, -291, -116, null]}, "seebeck_coefficient_by_axis_microvolt_per_K": {"best conducting": {"300 K": [-393, -203, -64, null], "600 K": [-484, -288, -117, null], "900 K": [-537, -341, -158, null]}, "second": {"300 K": [-393, -203, -63, null], "600 K": [-483, -287, -116, null], "900 K": [-536, -339, -156, null]}, "third": {"300 K": [-393, -203, -63, null], "600 K": [-483, -288, -116, null], "900 K": [-536, -340, -157, null]}}, "conductivity_over_relaxation_time_1e18_per_ohm_m_s": {"300 K": [0.061, 0.6, 5.8, null], "600 K": [0.059, 0.59, 5.7, null], "900 K": [0.058, 0.58, 5.6, null]}, "conductivity_over_relaxation_time_by_axis_1e18_per_ohm_m_s": {"best conducting": {"300 K": [0.066, 0.65, 6.3, null], "600 K": [0.064, 0.64, 6.2, null], "900 K": [0.063, 0.63, 6.1, null]}, "second": {"300 K": [0.059, 0.59, 5.6, null], "600 K": [0.058, 0.57, 5.5, null], "900 K": [0.056, 0.56, 5.4, null]}, "third": {"300 K": [0.057, 0.57, 5.5, null], "600 K": [0.056, 0.56, 5.4, null], "900 K": [0.055, 0.54, 5.3, null]}}, "fermi_level_above_the_conduction_band_bottom_eV": {"300 K": [-0.05, 0.02, 0.16, null], "600 K": [-0.16, -0.03, 0.15, null], "900 K": [-0.29, -0.1, 0.13, null]}, "conductivity_mass_in_electron_masses": {"300 K": [0.46, 0.47, 0.49, null], "600 K": [0.48, 0.48, 0.49, null], "900 K": [0.49, 0.49, 0.5, null]}, "seebeck_mass_in_electron_masses": {"300 K": [0.46, 0.46, 0.47, null], "600 K": [0.46, 0.46, 0.47, null], "900 K": [0.47, 0.47, 0.47, null]}, "highest_power_factor_over_relaxation_time_1e10_W_per_m_K2_s": {"300 K": 2.8, "600 K": 7.8, "900 K": 14}, "doping_at_that_power_factor_per_cm3": {"300 K": 3e+19, "600 K": 8e+19, "900 K": 1e+20}, "seebeck_coefficient_at_that_power_factor_microvolt_per_K": {"300 K": -129, "600 K": -131, "900 K": -136}, "gap_of_these_bands_eV": 5.62}, "structure": {"cell": {"a": 7.397, "b": 6.651, "c": 7.934, "beta": 117.83}, "sites": [["Zn", "2a", 0, 0, 0], ["Zn", "2e", 0.1662, 0.25, 0.7778], ["Zn", "2e", 0.3743, 0.25, 0.2572], ["S", "2e", 0.5556, 0.25, 0.7143], ["S", "2e", 0.8489, 0.25, 0.3], ["O", "2e", 0.1301, 0.25, 0.008], ["O", "2e", 0.3983, 0.25, 0.5135], ["O", "2e", 0.4529, 0.25, 0.8351], ["O", "2e", 0.6333, 0.25, 0.2556], ["O", "2e", 0.9775, 0.25, 0.506], ["O", "4f", 0.1085, 0.5698, 0.7869], ["O", "4f", 0.3108, 0.5703, 0.2422]], "relaxed_in": "r²SCAN", "starting_structure": "a measured one from the Crystallography Open Database"}, "ground_state": {"method": "r²SCAN", "program": "dft", "energy_above_hull_meV_per_atom": 6, "magnetic_order": "none"}, "notes_on_the_results": {"notes": ["The bands are r²SCAN's, corrected by a fit to HSE06's own levels at 39 k-points. Near the edges the fit misses a point that is left out of it by about 6 meV, on average.", "The bands have a gap of 5.62 eV, against a gap of 4.17 eV in r²SCAN with spin–orbit coupling.", "Within 0.3 eV of their bottom, the conduction bands have minima at Γ (one valley).", "A null Seebeck coefficient at one doping is where the Fermi level would lie over 0.5 eV beyond the gap, which wasn't calculated."]}, "run_times": {"this_property": ["r²SCAN+SOC single point with band energies, 5 runs (28 atoms, 36 k-points): from 22 s (bands at 9 k-points) to 44 s (bands at 40 k-points) on 16 vCPUs (AMD EPYC), summing to 3.2 min.", "Gaussian-process model of a hybrid's correction to the bands, 3 runs: 1 to 2 s each on 4 vCPUs (AMD EPYC), summing to 5 s.", "HSE06+SOC single point with band energies, 5 runs (28 atoms, 20 k-points, bands at 6 k-points, light settings): 93 s to 1.7 min each on 32 vCPUs (AMD EPYC), summing to 8.2 min.", "BoltzTraP2, band interpolation and Boltzmann transport (28 atoms, 13 bands, 142 irreducible k-points): 6 s on 4 vCPUs (AMD EPYC).", "BoltzTraP2, band interpolation and search for valleys (28 atoms, 13 bands, 142 irreducible k-points): 3 s on 4 vCPUs (AMD EPYC).", "Together these used 5.2 vCPU-hours."]}}